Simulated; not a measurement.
{"formula": "Na4Al3Ge3O12Br", "space_group": "P-43n", "property": "lattice thermal conductivity", "of": {"temperature_K": 600}, "method": {"name": "the phonons' Boltzmann equation with three-phonon, four-phonon and isotope scattering, and wave-like tunnelling between branches, on forces from r²SCAN", "program": "The DFT code, phono3py 4.13 and FourPhonon 1.3, with our own scripts for the force constants", "known_error": "In our test of r²SCAN near 300 K on 7 crystals with such strongly damped phonons, it was typically a factor of 1.4 from the measured value, and mostly too low."}, "notes": ["The conductivity is a mean over directions, for the perfect lattice as it is at 0 K, whether or not that survives to this temperature.", "The force constants were fitted to the forces in 32 randomly displaced supercells, with Born charges found by perturbation theory with r²SCAN.", "The strongest bonds set the cubic forces' share, which says little of a loosely held atom.", "The carriers' medians are weighted by the heat that each mode carries, and that of the free path needn't be the product of the other two. These medians follow whichever modes still carry the heat, so more scattering can raise them.", "Branches are counted from the lowest at each wavevector.", "The phonons' mesh has 125 wavevectors, and a listed mode's share of the heat is that of all its equivalent wavevectors together. The modes nearest Γ also stand for the longer waves that the mesh misses, so their shares, and those of the lowest frequencies, depend on the mesh. The four-phonon rates are sampled at random, so the lifetime and share of a mode that is scattered mostly that way can be far off.", "Tunnelling between branches is in the conductivity, and is left out of the shares of the heat and of the medians.", "Wavevectors q are in the reciprocal axes of the conventional cell.", "The remaining notes are on the crystal's structure and ground state.", "The gap in r²SCAN is typically 20 to 30% too narrow, by our tests."], "caution": "Some of these results are doubtful; see the notes after them.", "values": {"conductivity_W_per_m_K": 2.0, "isotopically_pure_conductivity_W_per_m_K": 2.0, "conductivity_in_100_nm_grains_W_per_m_K": 1.5, "frequency_below_which_heat_is_carried_in_100_nm_grains_cm-1": {"50%": 44, "90%": 151}, "percent_of_heat_by_the_lowest_three_branches_in_100_nm_grains": 60, "lattice_thermal_diffusivity_mm2_per_s": 0.88, "isochoric_heat_capacity_MJ_per_m3_K": 2.3, "heat_carriers": {"median_free_path_nm": 43, "median_speed_km_per_s": 2.5, "median_lifetime_ps": 16, "percent_of_heat_capacity_that_carries_half_the_heat": 0.33}, "frequency_below_which_heat_is_carried_cm-1": {"50%": 34, "90%": 112}, "percent_of_heat_by_frequency_cm-1": {"0 to 40": 60, "40 to 60": 18, "60 to 80": 8, "80 to 100": 4, "100 to 120": 2, "120 to 140": 2, "140 to 160": 2, "160 to 180": 1, "180 to 200": 0, "over 200": 5}, "percent_of_heat_by_branch": {"1": 35, "2": 27, "3": 10, "4": 4, "5": 0, "6": 0, "7 to 138": 23}, "modes_that_carry_the_most_heat": [{"branch": 1, "at": "q = (1/5, 1/5, 0)", "equivalent_wavevectors": 12, "frequency_cm-1": 26, "speed_km_per_s": 2.4, "lifetime_ps": 41, "percent_of_heat": 13.6}, {"branch": 1, "at": "q = (1/5, 0, 0)", "equivalent_wavevectors": 6, "frequency_cm-1": 23, "speed_km_per_s": 3.1, "lifetime_ps": 38, "percent_of_heat": 12.3}, {"branch": 2, "at": "q = (1/5, 0, 0)", "equivalent_wavevectors": 6, "frequency_cm-1": 23, "speed_km_per_s": 3.1, "lifetime_ps": 38, "percent_of_heat": 12.3}, {"branch": 2, "at": "q = (1/5, 1/5, 0)", "equivalent_wavevectors": 12, "frequency_cm-1": 32, "speed_km_per_s": 2.6, "lifetime_ps": 19, "percent_of_heat": 7.6}, {"branch": 3, "at": "q = (1/5, 0, 0)", "equivalent_wavevectors": 6, "frequency_cm-1": 38, "speed_km_per_s": 5.1, "lifetime_ps": 6.9, "percent_of_heat": 6.2}, {"branch": 4, "at": "q = (1/5, 1/5, 0)", "equivalent_wavevectors": 12, "frequency_cm-1": 56, "speed_km_per_s": 4.2, "lifetime_ps": 3.8, "percent_of_heat": 3.9}, {"branch": 2, "at": "q = (1/5, 1/5, 1/5)", "equivalent_wavevectors": 8, "frequency_cm-1": 34, "speed_km_per_s": 2.5, "lifetime_ps": 18, "percent_of_heat": 3.8}, {"branch": 1, "at": "q = (1/5, 1/5, 1/5)", "equivalent_wavevectors": 8, "frequency_cm-1": 34, "speed_km_per_s": 2.5, "lifetime_ps": 18, "percent_of_heat": 3.8}], "heat_capacity_weighted_anharmonic_linewidth_percent_of_frequency": 5.3, "cubic_forces_at_classical_thermal_displacements_percent_of_harmonic": 23, "four_phonon_percent_of_heat_carrying_phonons_scattering": 20, "tunnelling_percent_of_conductivity": 29}, "structure": {"cell": {"a": 9.091}, "sites": [["Na", "8e", 0.1807, 0.1807, 0.1807], ["Al", "6c", 0.25, 0.5, 0], ["Ge", "6d", 0.25, 0, 0.5], ["O", "24i", 0.0704, 0.3559, 0.6447], ["Br", "2a", 0, 0, 0]], "relaxed_in": "r²SCAN", "starting_structure": "a measured one from the Crystallography Open Database"}, "ground_state": {"method": "r²SCAN", "program": "dft", "energy_above_hull_meV_per_atom": 0, "magnetic_order": "none"}, "notes_on_the_results": {"notes": ["The conductivity would be 20% higher without four-phonon scattering, and unchanged in the relaxation-time approximation.", "Our own correction for the longest sound waves, which phono3py's mesh samples poorly, gives 16% of the conductivity.", "The grains' walls are taken to scatter every phonon. The conductivity in grains includes 0.58 W/(m K) of tunnelling, which was calculated again with the walls' scattering added to the modes' widths.", "Tunnelling isn't calculated again for the mean values without four-phonon scattering and with one isotope of each element, but is held at 0.58 W/(m K).", "By the fitted force constants, the lowest optical mode at Γ is 55 cm⁻¹, with 80% of its kinetic energy on Br and 16% on Na; and the lowest mode of the waves that double the cell, at M, is 43 cm⁻¹, with 54% of its kinetic energy on Br, 16% on Na, 14% on O and 13% on Ge. A mode can be low because its atoms are heavy, so these shares needn't show which atom is held most loosely.", "At 600 K its phonons are strongly damped. Heat then also shifts their frequencies, which is left out, and can change the value by a third or more.", "A separate calculation of its harmonic spectrum, by frozen waves, found no imaginary mode at its own wavevectors."]}, "run_times": {"this_property": ["Drawing of randomly displaced supercells: 3 s on 4 vCPUs (AMD EPYC).", "r²SCAN single point, 36 runs: from 9 s (138 atoms, 1 k-point) to 1.8 min (230 atoms, 4 k-points) on 16 vCPUs, summing to 16 min.", "r²SCAN DFPT permittivity and Born charges with their ground state (46 atoms, 3×3×3 k-mesh, further k-points of its own for the field's response): 31 s on 16 vCPUs (AMD EPYC).", "phono3py and FourPhonon, phonon Boltzmann transport with three-phonon scattering and randomly sampled four-phonon processes, after a fit of force constants to given forces (46 atoms, 125 three-phonon q-points): 2.8 min on 16 vCPUs (Intel Xeon).", "Together these used 5.2 vCPU-hours."]}}